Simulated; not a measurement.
{"formula": "ZrCoAs", "space_group": "F-43m", "property": "spin–orbit splittings at the band edges", "method": {"name": "r²SCAN with spin–orbit coupling", "program": "dft", "known_error": "In our tests on 11 semiconductors with no atom heavier than tellurium, r²SCAN's split-off energies were typically 5% under the measured ones (in Carrier and Wei, arXiv:cond-mat/0403409), while its gaps are usually too narrow, and its spin splittings have had only one test against measurement (Sakano et al., arXiv:1205.3005)."}, "notes": ["The bands, and so the gap, were made self-consistent with spin–orbit coupling, with no atom moved.", "The remaining notes are on the crystal's structure and ground state.", "The gap in r²SCAN is typically 20 to 30% too narrow, by our tests."], "values": {"r²SCAN_gap_without_the_coupling_eV": 1.37, "r²SCAN_gap_with_the_coupling_eV": 1.36, "valence_top_at": "L", "conduction_bottom_at": "X", "valence_spin_splitting_meV": 0, "valence_spin_splitting_coefficient_α_eV_Å": 0.07, "conduction_spin_splitting_meV": 0, "conduction_spin_splitting_coefficient_α_eV_Å": 0.06}, "structure": {"cell": {"a": 5.804}, "sites": [["Zr", "4a", 0, 0, 0], ["Co", "4c", 0.25, 0.25, 0.25], ["As", "4b", 0.5, 0.5, 0.5]], "relaxed_in": "r²SCAN", "starting_structure": "a calculated one from the Alexandria database"}, "ground_state": {"method": "r²SCAN", "program": "dft", "energy_above_hull_meV_per_atom": 0, "magnetic_order": "none"}, "notes_on_the_results": {"notes": ["Without the coupling, neither edge is a threefold level that lies clear of the other bands, so no split-off energy is given.", "Spins at the valence edge: the band's two branches lie within 1 meV of each other. Near L they part by 2αk, with a linear coefficient α of 0.07 eV Å across [1 1 1] and next to nothing along it. The two branches carry next to no spin.", "Spins at the conduction edge: the band's two branches lie within 1 meV of each other. Near X they part by 2αk, with a linear coefficient α of 0.06 eV Å across [1 0 0] and next to nothing along it. The spins turn the opposite way to k as k goes round the point, in Dresselhaus's pattern. Their component along any one axis makes up at most 50% of their squared length, with each direction of k weighted by its splitting squared. The points that are equivalent to it, or nearly, have other axes, and over them all the share is 33%. Rashba's pattern makes up 0% of the spins' squared length, with the same weights."]}, "run_times": {"this_property": ["r²SCAN+SOC single point with band energies (3 atoms, 6×6×6 k-mesh, with a search for the band edges over many further k-points): 10 s on 4 vCPUs (AMD EPYC)."]}}